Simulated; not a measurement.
{"formula": "Co2PdTa4Se12", "space_group": "C2/m", "property": "band gap", "method": {"name": "HSE06, without phonons or spin–orbit coupling", "program": "dft", "known_error": "In our tests HSE06 closed several narrow gaps, of up to 0.3 eV, and an optical one of 0.75 eV. A zero can also be false where the real crystal has a lower symmetry."}, "notes": ["The calculation keeps the crystal's symmetry, so it could miss a gap that needs orbitals or charges to order, or atoms to pair."], "caution": "Some of these results are doubtful; see the notes after them.", "structure": {"cell": {"a": 13.116, "b": 3.411, "c": 19.249, "beta": 109.3}, "sites": [["Co", "4i", 0.2317, 0, 0.2838], ["Pd", "2a", 0, 0, 0], ["Ta", "4i", 0.2543, 0, 0.5942], ["Ta", "4i", 0.3744, 0, 0.8489], ["Se", "4i", 0.0324, 0, 0.8821], ["Se", "4i", 0.1312, 0, 0.4505], ["Se", "4i", 0.1928, 0, 0.0742], ["Se", "4i", 0.1834, 0, 0.7631], ["Se", "4i", 0.3813, 0, 0.3942], ["Se", "4i", 0.399, 0, 0.719]], "relaxed_in": "r²SCAN+rVV10", "starting_structure": "a calculated one from the Materials Project"}, "values": {"band_gap_eV": 0.0, "band_gap_with_spin_orbit_eV": null}, "ground_state": {"method": "r²SCAN+rVV10", "program": "dft", "energy_above_hull_meV_per_atom": 0, "band_gap_eV": 0.0, "band_gap_with_spin_orbit_eV": 0.0, "magnetic_order": "none"}, "notes_on_the_results": {"notes": ["The valence and conduction bands overlap, by at least 0.10 eV.", "With spin–orbit coupling a gap may open where bands touch or cross.", "HSE06 with spin–orbit coupling gave no result. The run with spin–orbit coupling didn't finish.", "The remaining notes are on the crystal's structure and ground state.", "The ground state's bands, in r²SCAN+rVV10, touch or overlap only slightly, and that functional can close a real gap."]}, "run_times": {"this_property": ["HSE06 single point with band energies (19 atoms, 45 k-points, bands at 9 k-points): 3.5 h on 32 vCPUs (AMD EPYC).", "HSE06 single point (19 atoms, 45 k-points): 97 min on 32 vCPUs (AMD EPYC).", "HSE06+SOC single point with band energies, unfinished (19 atoms, 45 k-points, bands at 2 k-points): 10 h on 32 vCPUs (AMD EPYC).", "Together these used 482 vCPU-hours."]}}